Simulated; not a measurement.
{"formula": "Fr2MgF4", "space_group": "I4/mmm", "property": "refractive index and optical absorption", "method": {"name": "r²SCAN with spin–orbit coupling, by independent particles, with the shift that would give HSE06's gap without the coupling, and without excitons, local fields or phonons", "program": "dft", "known_error": "In our tests it missed 15 measured gaps of compounds of Tl, Pb or Bi by 0.4 eV on average, mostly too low, and eight refractive indices were 4% too high."}, "notes": ["Each transition is smeared by 0.1 eV, which limits how well an onset is placed.", "The onsets rest on HSE06's gap, which is too narrow in such halides, and leave out excitons, which lower a real edge and so take back part of that error. In our tests on five, that gap lay from 1.5 eV under the measured edge of absorption to 0.3 above it.", "The remaining notes are on the crystal's structure and ground state.", "Rough estimates, from structures that learned potentials relaxed, put some other structures of this formula higher, and DFT didn't calculate them.", "Nearly all the compounds of Fr from which the hull is built are copies of like elements' compounds, so a missing competing phase is likelier than usual.", "The gap of a halide in r²SCAN is typically 25 to 35% too narrow, by our tests.", "With spin–orbit coupling a gap in r²SCAN is usually too narrow, so it needn't be nearer the real one than the gap without."], "values": {"refractive_index_at_long_wavelengths": 1.59, "electronic_permittivity": 2.53, "refractive_index_at_589_nm": 1.6, "birefringence_at_long_wavelengths": 0.001, "birefringence_at_589_nm": 0.001, "abbe_number": 72, "onset_of_direct_absorption_at_1_per_μm_eV": 7.31, "onset_above_band_gap_eV": 0.06, "onset_of_direct_absorption_at_10_per_μm_eV": 8.2, "direct_absorption_at_589_nm_per_μm": 0, "efficiency_of_an_ideal_solar_cell_0.5_μm_thick_by_direct_absorption_percent": 0.0}, "structure": {"cell": {"a": 4.232, "c": 15.275}, "sites": [["Fr", "4e", 0, 0, 0.3502], ["Mg", "2a", 0, 0, 0], ["F", "4c", 0, 0.5, 0], ["F", "4e", 0, 0, 0.128]], "relaxed_in": "r²SCAN", "starting_structure": "a guess, made by putting other elements into another crystal's structure, with its cell estimated from like compounds, by learned potentials and a fit to DFT's volumes"}, "ground_state": {"method": "r²SCAN", "program": "dft", "energy_above_hull_meV_per_atom": 4, "magnetic_order": "none"}, "notes_on_the_results": {"notes": ["Every transition is moved up by 1.01 eV, which without the coupling would make the least direct gap 7.59 eV, as in HSE06. The coupling narrows r²SCAN's least direct gap by 0.34 eV, to 6.24 eV, which the shift makes 7.25 eV. The band gap is taken as 7.25 eV too, since the change in r²SCAN's would leave the one in HSE06 at 7.27 eV, above that direct gap.", "Some polarisation reaches 1 per μm at 7.28 eV, and at 7.43 eV all of them do, a spread of 0.15 eV. By axis, it is first reached at 7.28 eV across c and 7.43 eV along c.", "Up to 14 eV, the mean ε₂, smoothed by 0.1 eV, has peaks of 2.1 at 9.5 eV and 3.7 at 12.1 eV.", "Without the coupling, by the same functional and shift, absorption would reach 1 per μm at 7.61 eV, which is 0.10 eV above its band gap of 7.51 eV; the spread between polarisations would be 0.15 eV; the index at 589 nm would be 1.60; the Abbe number would be 78.0; a film's efficiency would be 0.0%.", "HSE06's own gap with the coupling is 7.08 eV, where this spectrum takes 7.25."]}, "run_times": {"this_property": ["r²SCAN single point (7 atoms, 64 k-points): 6 s on 4 vCPUs (Intel Xeon).", "HSE06 single point with band energies (7 atoms, 75 k-points, bands at 5 k-points): 13 s on 16 vCPUs (Intel Xeon).", "r²SCAN+SOC single point with band energies (7 atoms, 64 k-points, with a search for the band edges over many further k-points): 33 s on 16 vCPUs (Intel Xeon).", "r²SCAN+SOC single point with independent-particle optics (7 atoms, 147 k-points, 18,375-point k-mesh for the optics, 64 empty bands): 20 min on 32 vCPUs (Intel Xeon).", "r²SCAN single point with independent-particle optics (7 atoms, 147 k-points, 18,375-point k-mesh for the optics, 32 empty bands): 2.3 min on 16 vCPUs (Intel Xeon).", "r²SCAN single point with independent-particle optics (7 atoms, 147 k-points, 32 empty bands, k·p interpolation between the k-points): 1.9 min on 4 vCPUs (Intel Xeon).", "Together these used 11 vCPU-hours."]}}